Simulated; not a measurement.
{"formula": "Tc2Br3F3", "space_group": "P2/c", "property": "electric field gradients and quadrupole couplings", "method": {"name": "r²SCAN+rVV10", "program": "dft", "known_error": "In our tests on 74 crystals, none a known magnet or with a U, 83 quadrupole couplings lay typically 10% from the measured ones, but small ones can be far off, and in four salts with nearly degenerate d orbitals Fe's Mössbauer splittings were mostly 1.6 to 3 times too large."}, "notes": ["The gradients are for atoms at rest. Vzz is the tensor's principal value of largest size. A coupling is the size of eQVzz/h, for the isotope's tabulated quadrupole moment Q (Stone, IAEA, INDC(NDS)-0833, 2021). A site's number counts its element's sites in the structure's order.", "The gradients are those of the magnetic state, whose order, uneven filling of the orbitals or slight distortion can give a site a gradient or an asymmetry that the structure's symmetry forbids. Where it makes a site's atoms differ, the largest is given. An NQR line leaves out the hyperfine field of that order, which would split it.", "The remaining notes are on the crystal's structure and ground state.", "Without a U, the gap in r²SCAN+rVV10 of a compound with moments on an open d shell can be several times too narrow.", "r²SCAN+rVV10 can choose the wrong magnetic order, or give one to a crystal that really has none."], "caution": "The crystal's structure or ground state is in some doubt; see the notes after the results.", "structure": {"cell": {"a": 4.548, "b": 7.898, "c": 10.865, "beta": 112.04}, "sites": [["Tc", "4g", 0.4145, 0.0873, 0.3301], ["Br", "2e", 0, 0.8507, 0.25], ["Br", "4g", 0.3298, 0.3426, 0.0637], ["F", "2e", 0, 0.2202, 0.25], ["F", "4g", 0.2984, 0.063, 0.5443]], "relaxed_in": "r²SCAN+rVV10", "starting_structure": "a calculated one from the Alexandria database"}, "values": {"sites": {"Tc": {"Vzz_1e21_V_per_m2": 18.2, "asymmetry": 0.16, "isotope": "99Tc", "quadrupole_coupling_size_MHz": 56.7, "highest_NQR_line_MHz": 9.43}, "Br1": {"Vzz_1e21_V_per_m2": -29.6, "asymmetry": 0.15, "Vzz_axis": "at 90° to its shortest bond (to Tc)", "isotope": "79Br", "quadrupole_coupling_size_MHz": 221, "highest_NQR_line_MHz": 111}, "Br2": {"Vzz_1e21_V_per_m2": 36.3, "asymmetry": 0.17, "Vzz_axis": "towards a neighbouring Tc", "isotope": "79Br", "quadrupole_coupling_size_MHz": 271, "highest_NQR_line_MHz": 136}, "F1": {"Vzz_1e21_V_per_m2": 10.7, "asymmetry": 0.47}, "F2": {"Vzz_1e21_V_per_m2": 12.4, "asymmetry": 0.23}}}, "ground_state": {"method": "r²SCAN+rVV10", "program": "dft", "energy_above_hull_meV_per_atom": 64, "magnetic_order": "antiferromagnetic"}, "notes_on_the_results": {"notes": ["By Löwdin's projections, Br1's p orbital along the axis of Vzz holds 1.89 electrons, and the two across it 1.67 each on average; Br2's p orbital along the axis of Vzz holds 1.53 electrons, and the two across it 1.86 each on average. These counts move charge from anions to cations, so they compare only between sites with like neighbours, and to about 0.03 electron. In our tests such counts followed large changes of a gradient, but not always those of about 10%.", "The remaining notes are on the crystal's structure and ground state.", "The crystal's relaxation began in space group P-1 with 16 atoms in the primitive cell, and ended within 0.03 Å of the higher symmetry of space group P2/c.", "Started from a learned potential's guess instead, DFT relaxes the crystal into another form, with space group P-1 and 21.83 Å³ per atom, which is 8 meV per atom lower, and which the energy above the hull doesn't count."]}, "run_times": {"this_property": ["r²SCAN+rVV10 single point with electric field gradients (16 atoms, 108 k-points, spin-polarised): 63 s on 16 vCPUs (Intel Xeon).", "r²SCAN+rVV10 single point (16 atoms, 108 k-points, spin-polarised): 64 s on 16 vCPUs (Intel Xeon).", "Together these used 34 vCPU-minutes."]}}